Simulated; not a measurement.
{"formula": "La6PdZn5", "space_group": "Cmmm", "property": "plasma frequency and Fermi velocity", "method": {"name": "r²SCAN", "program": "The DFT code and BoltzTraP2 26.3.1", "known_error": "In our tests on 28 metals, its plasma frequencies missed the measured ones by 13% in the median and were mostly too high, most of all in the magnets Fe and FeSn, at 1.7 and 2.6 times the measured."}, "notes": ["BoltzTraP2 interpolated the bands from 5484 irreducible k-points. The sums over the Fermi surface are at 300 K, without spin–orbit coupling. The plasma frequency is Drude's, unscreened. All electrons are taken to have one mean free path λ, which isn't calculated. Correlations that make electrons heavier are left out."], "values": {"plasma_frequency_eV": 2.92, "rms_fermi_velocity_1e5_m_per_s": 3.04, "resistivity_times_mean_free_path_1e-16_ohm_m2": 21.0, "lowest_plasma_frequency_eV": 2.83, "highest_plasma_frequency_eV": 3.02, "resistivity_times_mean_free_path_along_best_axis_1e-16_ohm_m2": 19.9, "resistivity_times_mean_free_path_along_worst_axis_1e-16_ohm_m2": 21.9}, "structure": {"cell": {"a": 5.298, "b": 15.905, "c": 7.452}, "sites": [["La", "4k", 0, 0, 0.2452], ["La", "8n", 0, 0.3372, 0.2493], ["Pd", "2b", 0.5, 0, 0], ["Zn", "2c", 0.5, 0, 0.5], ["Zn", "4i", 0, 0.1759, 0], ["Zn", "4j", 0, 0.1716, 0.5]], "relaxed_in": "r²SCAN", "starting_structure": "a calculated one from the Alexandria database"}, "ground_state": {"method": "r²SCAN", "program": "dft", "energy_above_hull_meV_per_atom": 18, "magnetic_order": "none"}, "notes_on_the_results": {"notes": ["The plasma frequency is 3.02 eV along a, 2.89 along b and 2.83 along c, with a root mean square of 2.92. On their own k-mesh, these sums have 0.92 states per eV and atom at the Fermi level.", "The resistivity times λ is 19.9 × 10⁻¹⁶ Ω m² along a, 21.2 along c and 21.9 along b, with a harmonic mean of 21.0."]}, "run_times": {"this_property": ["r²SCAN single point with band energies, 15 runs (12 atoms, 144 k-points): from 13 s (bands at 50 k-points) to 75 s (bands at 1,371 k-points) on 16 vCPUs (AMD EPYC), summing to 11 min.", "BoltzTraP2, band interpolation and Boltzmann transport, 5 runs (12 atoms, 8 bands): from 4 s (50 irreducible k-points) to 38 s (2,049 irreducible k-points) on 4 vCPUs (AMD EPYC), summing to 58 s.", "BoltzTraP2, band interpolation and Boltzmann transport (12 atoms, 8 bands, 5,484 irreducible k-points): 1.9 min on 32 vCPUs (AMD EPYC).", "Together these used 3.9 vCPU-hours."]}}